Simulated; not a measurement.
{"subject": "Segregation of H as an interstitial to the coincidence interface of Si-terminated CoSi2(111) with Ti(0001)", "series": ["Guests as interstitials at the coincidence interface of Si-terminated CoSi2(111) with Ti(0001), in which the guest changes", "H as an interstitial at the interfaces of CoSi2 (fluorite), in which the other material or the faces that meet changes"], "method": "Plane-wave PAW r²SCAN, at a cutoff of 510 eV, with no spin–orbit coupling, zero-point energy or entropy. The periodic cell has 153 sites and one guest for every 0.86 nm² of the interface, 9.9 Å from its images. Its size is fixed, and its second interface, whose atoms are held, is 15.2 Å away across the CoSi2. The learned potential PET-MAD proposed forms at the interface from 66 starts. r²SCAN relaxed 7 of those forms, mostly the likeliest to be lowest. The perfect crystal, in a cell of 96 sites, was searched likewise. Throughout, the perfect crystal included, the guest is an added atom. It may prefer another sort of site, which isn't compared here. A guest beside a vacancy wasn't tried, and a large one may lie lower there. Nor was it tried on the sites of the Ti or inside that, where it may lie lower. Relaxations ran to 0.015 eV/Å, looser than the program's default, on 4 k-points with a Gaussian smearing of 0.25 eV. Each energy is a single point on 30 k-points, at a smearing of 0.15 eV, with a search for lower electronic states, extrapolated to no smearing. In those the program solves a few k-points and interpolates to the rest, which isn't its default, and the search's trials take a coarser mesh. The other cells' meshes are about as dense. The other methods are such single points on r²SCAN's lowest structures, scaled to their own volume of CoSi2: PBEsol (480 eV, lengths × 0.9993) and RPBE (480 eV, lengths × 1.0144). Neighbours are an element's atoms up to 1.25 times as far as its nearest. A Bader charge is left out where the program warned that the basins are ill-defined. A segregation energy is a form's energy less that of the guest's lowest form in the perfect crystal, so a negative one means that the interface binds it. Whether the guest would dissolve or precipitate isn't tested.", "known_errors": "In our tests on 6 cases at interfaces, twice the area moved the lowest segregation energy by 0.04 eV on average (8% of the mean size, and at most 0.11 eV), and the change in the work of separation by 0.07 eV on average (8% of the mean size, and at most 0.18 eV). Harder searches on other potentials found a form over 0.05 eV lower, in the bulk or at the interface, in none of 20 random cases, and on the faces in 4 of 20. None of those tests had a compound wire or SiO2. An added guest in a conducting compound has many forms. ", "lab_check": "Too few measurements could be compared to pass or fail our segregation energies at interfaces. Against the only one, a loosely measured enthalpy at Al's interface with Al₂O₃, r²SCAN bound the guest too weakly, by 57% of the measured size.", "clean_interface": {"method": "r²SCAN", "surface_cells_of_wire_and_partner": [7, 12], "angle_between_their_shortest_lattice_vectors_deg": 10.9, "wire_strain_percent": 0, "partner_principal_strains_percent": [-2.2, -2.2], "wire_thickness_A": 15.2, "partner_thickness_A": 9.3, "wire_atoms_in_a_full_layer": 21, "wire_atoms_added_at_the_interface": 0, "wires_outer_layers": [{"atoms": 21, "spacing_from_the_partners_first_layer_A": 2.54}], "pairs_across_the_interface": {"Co-Ti": {"shortest_A": 2.64, "within_3.43_A": {"pairs_per_nm2": 22.2, "mean_A": 2.83}}, "Si-Ti": {"shortest_A": 2.46, "within_3.25_A": {"pairs_per_nm2": 37.4, "mean_A": 2.69}}}, "a_layer_of_the_wire": "It has 3 planes, over which its values are means. The outermost plane is 1.81 Å from the partner's first layer.", "work_of_separation_J_m2": 4.07, "work_of_parting_one_layer_within_the_wire_J_m2": 3.36, "partner": "Every layer of it has distorted, by 0.51 to 0.93 Å.", "doubts": ["Some of these results are doubtful; see the notes after them."], "found_by": "learned potentials' searches over translations and the number of the wire's formula units, with the lowest forms relaxed in r²SCAN. The orientation and termination were chosen, and the interface was kept sharp.", "notes_on_the_results": {"doubts": ["It has an electronic state 0.18 eV a cell below the one in which it was relaxed."]}}, "doubts": ["Some of these results are doubtful; see the notes after them."], "in_the_perfect_crystal": [{"form": "interstitial", "r²SCAN": {"nearest_site_of_the_clean_cell_A": 1.56, "guest_to_neighbours_A": {"Co": [1.45], "Si": [1.99, 1.99, 2.0, 2.0]}, "guest_Voronoi_volume_A3": 8.6, "largest_move_of_the_host_A": 0.11, "guest_Bader_charge_e": -0.3, "guest_Hirshfeld_moment_muB": 0.0}, "PBEsol": {"guest_Hirshfeld_moment_muB": 0.0}, "RPBE": {"guest_Hirshfeld_moment_muB": 0.0}}], "at_the_interface": [{"form": "interstitial, 1.8 Å from the plane, towards the Ti", "such_places_per_nm2": 3.5, "r²SCAN": {"nearest_site_of_the_clean_cell_A": 1.77, "guest_to_neighbours_A": {"Ti": [1.86, 1.88, 1.89, 1.94]}, "guest_Voronoi_volume_A3": 10.1, "largest_move_of_the_host_A": 0.59, "guest_Hirshfeld_moment_muB": 0.0, "segregation_energy_eV": -1.79}, "PBEsol": {"guest_Hirshfeld_moment_muB": 0.0}, "RPBE": {"guest_Hirshfeld_moment_muB": 0.0}}, {"form": "interstitial, 1.5 Å from the plane, towards the Ti", "such_places_per_nm2": 3.5, "r²SCAN": {"nearest_site_of_the_clean_cell_A": 1.71, "guest_to_neighbours_A": {"Ti": [1.8, 1.82, 1.83, 1.89]}, "guest_Voronoi_volume_A3": 9.7, "largest_move_of_the_host_A": 0.6, "guest_Hirshfeld_moment_muB": 0.0, "segregation_energy_eV": -1.78}}, {"form": "interstitial, 0.4 Å from the plane, towards the Ti", "such_places_per_nm2": 3.5, "r²SCAN": {"nearest_site_of_the_clean_cell_A": 1.73, "guest_to_neighbours_A": {"Ti": [1.78, 1.81, 1.83], "Si": [2.3, 2.4, 2.7, 2.87]}, "guest_Voronoi_volume_A3": 9.0, "largest_move_of_the_host_A": 0.58, "guest_Hirshfeld_moment_muB": 0.01, "segregation_energy_eV": -1.58}}, {"form": "interstitial, 1.5 Å from the plane, towards the Ti", "such_places_per_nm2": 3.5, "r²SCAN": {"nearest_site_of_the_clean_cell_A": 1.69, "guest_to_neighbours_A": {"Ti": [1.81, 1.83, 1.86, 1.9]}, "guest_Voronoi_volume_A3": 9.2, "largest_move_of_the_host_A": 0.58, "guest_Hirshfeld_moment_muB": 0.0, "segregation_energy_eV": -1.56}}, {"form": "interstitial, 1.2 Å from the plane, towards the Ti", "such_places_per_nm2": 3.5, "r²SCAN": {"nearest_site_of_the_clean_cell_A": 1.83, "guest_to_neighbours_A": {"Ti": [1.88, 1.95, 2.12, 2.19, 2.22], "Si": [2.27]}, "guest_Voronoi_volume_A3": 9.7, "largest_move_of_the_host_A": 0.59, "guest_Hirshfeld_moment_muB": 0.0, "segregation_energy_eV": -1.38}}, {"form": "interstitial, 3.8 Å from the plane", "such_places_per_nm2": 3.5, "r²SCAN": {"nearest_site_of_the_clean_cell_A": 1.56, "guest_to_neighbours_A": {"Co": [1.45], "Si": [1.98, 2.0, 2.0, 2.0]}, "guest_Voronoi_volume_A3": 8.6, "largest_move_of_the_host_A": 0.12, "guest_Bader_charge_e": -0.3, "guest_Hirshfeld_moment_muB": 0.0, "segregation_energy_eV": 0.05}}], "lowest_form": {"segregation_energy_eV": {"r²SCAN": -1.79, "PBEsol": -1.64, "RPBE": -1.59}, "agreement": "The methods agree on the sign. In r²SCAN, PBEsol and RPBE the interface binds the guest. They span 0.20 eV, or 11% of the largest."}, "cohesion": {"method": "The cell is parted between its two materials by 13 Å of vacuum, with a dipole correction, and relaxed. The change in the work of separation is the guest's energy on the faces less that in its lowest form at the interface (Rice and Wang's measure), so a positive one strengthens it and a negative one embrittles it. This is ideal brittle parting, with no plasticity, and it matters only as far as the guest gathers there. r²SCAN relaxed 9 of the potential's forms on the faces. The two materials stay joined at the cell's second interface.", "lab_check": "This sort missed its lab check, of the sign of a guest's effect on adhesion. With the guest in the lowest form that counted on either face, r²SCAN (in some cases r²SCAN+rVV10) had the right sign in 12 of 13 cases where it lowers a measured adhesion, and in 6 of 11 where it raises one (3 of 11 before we found values on oxides' faces unsound, and stopped counting them). With the guest kept on the wire's face those were 9 of 13 and 9 of 11. Most of the measurements are loose, and a bare face can be far more reactive than a real one.", "doubts": ["Some of these results are doubtful; see the notes after them."], "with_the_guest_on_the_face_of_the_wire": {"form": "added, 0.9 Å beyond the outermost plane of the face of CoSi2", "r²SCAN": {"guest_to_neighbours_A": {"Co": [1.59], "Si": [1.72]}, "largest_move_of_the_host_A": 0.11, "guest_Bader_charge_e": -0.45, "guest_Hirshfeld_moment_muB": 0.0, "change_in_work_function_eV": -0.09, "segregation_energy_eV": -1.44}, "PBEsol": {"guest_Hirshfeld_moment_muB": 0.0}, "RPBE": {"guest_Hirshfeld_moment_muB": 0.0}}, "with_the_guest_on_the_face_of_the_other_material": {"form": "added, 0.9 Å beyond the outermost plane of the face of Ti", "r²SCAN": {"guest_to_neighbours_A": {"Ti": [1.94, 1.94, 1.94]}, "largest_move_of_the_host_A": 0.09, "guest_Hirshfeld_moment_muB": 0.06, "change_in_work_function_eV": 0.03, "segregation_energy_eV": -2.12}, "PBEsol": {"guest_Hirshfeld_moment_muB": 0.02}, "RPBE": {"guest_Hirshfeld_moment_muB": 0.04}}, "notes_on_the_results": {"doubts": ["In r²SCAN, PBEsol and RPBE, on the faces, the cell without the guest is magnetic, and the guest can change its moments.", "The clean CoSi2 parts more easily within itself, so this isn't where the joint would break, and its own atoms may also gain by staying on the other face."]}}, "structure": {"about": "The lowest form at the interface, relaxed in r²SCAN, in Å, from the guest outwards. The interface is normal to z.", "cell": [[9.396, 3.255, 0.0], [-7.517, 6.51, 0.0], [0.0, 0.0, 24.549]], "atoms": "H 0.00 0.00 0.00; Ti 0.02 -1.26 -1.37; Ti -0.74 1.62 -0.59; Ti -1.38 -0.56 1.16; Ti 1.41 -0.52 1.23; Ti 0.99 2.17 1.37; Ti 1.80 1.93 -1.48; Ti 0.04 -3.00 1.10; Si -1.86 0.11 -2.61; Si 2.03 -0.24 -2.65; Co 0.09 0.95 -3.26; Ti 2.86 -2.01 -0.62; Ti -0.87 1.36 3.36; Ti -3.32 1.61 -0.75; Ti -0.03 -1.26 3.61; Ti -2.08 -3.20 -0.67; Ti -2.27 2.74 1.54; Ti -3.64 -1.12 -1.37; Ti 3.97 0.33 -0.74; Ti 3.48 1.30 1.84; Si -0.10 3.18 -2.71; Ti -3.82 0.48 1.79; Ti -3.41 -2.18 1.40; Si -0.02 -1.16 -4.20; Co -1.92 -2.13 -3.29; Si -0.23 -3.41 -2.73; Ti 1.89 0.88 3.90; Co 1.78 -2.32 -3.32; Ti 1.23 4.40 -0.73; Ti 2.79 -1.80 3.44; Ti -2.77 -0.55 3.94; Ti 4.62 -1.15 1.48; Si -1.86 2.06 -4.20; Si 1.88 2.07 -4.22; Ti -1.90 -3.31 3.43; Co 3.78 1.02 -3.34; Co -3.80 1.04 -3.35; Ti 0.77 3.63 4.10; Ti 0.78 -3.92 3.95; Si -3.70 3.24 -2.77; Si 0.00 0.99 -5.65; Si 3.72 -1.17 -4.23; Si -3.78 -1.13 -4.21; Ti -5.84 0.11 0.11; Ti -4.98 2.74 1.37; Ti -3.80 2.07 4.11; Ti -0.92 0.16 5.94; Ti 5.68 -2.25 -0.83; Si -5.65 -0.07 -2.64; Ti 1.60 -1.06 5.94; Ti 4.66 0.41 4.16; Si 5.64 -0.12 -2.74; Si -1.90 -2.23 -5.66; Ti -5.75 2.30 -1.57; Si 1.85 -2.27 -5.68; Ti -0.72 -2.63 5.94; Co -0.02 -1.17 -6.46; Ti 1.12 1.85 6.29; Si 3.75 1.00 -5.69; Ti -1.71 2.71 6.10; Si -3.77 1.01 -5.69; Co 5.63 -2.23 -3.50; Co -1.87 2.07 -6.47; Co 1.86 2.08 -6.47; Ti -6.65 0.69 2.40; Ti 5.63 -2.19 3.84; Ti -3.20 -1.71 6.29; Si -5.68 2.06 -4.25; Si 1.85 -0.09 -7.24; Ti -5.62 -0.11 4.94; Si -1.89 -0.09 -7.24; Co 3.72 -1.17 -6.48; Ti 2.05 -3.67 6.29; Co -3.78 -1.17 -6.47; Ti 4.21 -1.65 6.10; Ti 7.36 -1.91 1.50; Ti 3.67 1.04 6.90; Ti -3.78 0.91 6.90; Si -0.01 3.18 -7.25; Si -0.01 -3.33 -7.25; Co -7.55 0.96 -3.35; Si 5.62 -2.25 -5.78; Si 1.76 0.02 8.23; Si -1.94 -0.24 8.23; Si 7.49 -1.14 -4.23; Si -3.77 3.16 -7.25; Si -0.08 3.21 8.17; Si -0.02 -1.17 -8.77; Co -5.65 2.08 -6.48; Co -0.01 -1.18 8.77; Si 0.14 -3.31 8.23; Si 5.61 -0.08 -7.25; Co -1.88 1.99 8.76; Si -5.66 -0.09 -7.25; Si 1.86 2.09 -8.78; Si -1.89 2.08 -8.78; Ti 6.87 -1.34 6.10; Co 1.84 2.18 8.86; Si -7.54 0.99 -5.70; Si -3.69 3.20 8.17; Co 3.66 -1.14 8.76; Si 3.74 -1.18 -8.79; Si -3.78 -1.18 -8.78; Co 1.86 -0.08 -9.54; Co -1.90 -0.09 -9.53; Si -0.01 1.00 9.68; Co -3.85 -1.25 8.86; Si 5.62 -0.18 8.17; Co 7.51 -1.14 -6.48; Si -5.65 -0.09 8.26; Co -0.02 3.17 -9.55; Co -0.01 -3.34 -9.54; Si 1.88 -2.27 9.68; Si -1.90 -2.27 9.68; Ti -7.45 1.03 6.90; Si -0.02 1.00 -10.31; Si 3.68 0.98 9.71; Si -3.73 0.94 9.71; Si -5.65 2.08 -8.78; Co -5.55 2.05 8.86; Si 1.87 -2.25 -10.31; Si -1.89 -2.26 -10.31; Co -3.76 3.17 -9.55; Si 3.74 1.00 -10.30; Si -3.77 0.99 -10.30; Co 5.62 -0.09 -9.55; Co -5.65 -0.09 -9.54; Si -0.01 -1.18 11.14; Si 5.63 -2.26 9.61; Si -1.89 2.07 11.14; Si 1.85 2.10 11.18; Si 7.50 -1.17 -8.78; Co 7.58 -1.12 8.76; Si 3.73 -1.17 11.14; Si -3.78 -1.20 11.18; Co -0.02 0.99 11.94; Si 1.85 -0.09 -11.83; Si -1.88 -0.10 -11.83; Si 5.62 -2.26 -10.34; Si -0.02 3.17 -11.85; Co 1.87 -2.25 11.94; Co -1.89 -2.26 11.94; Si -0.01 -3.33 -11.84; Si -7.51 1.05 9.71; Co 3.73 0.98 11.95; Co -3.75 0.99 11.95; Si -5.63 2.08 11.18; Si -7.53 1.00 -10.30; Si -3.76 3.17 -11.85; Si 5.62 -0.10 -11.85; Si -5.65 -0.09 -11.84; Co 5.63 -2.26 11.87; Si 7.51 -1.17 11.14; Co -7.53 1.02 11.95"}, "notes_on_the_results": {"doubts": ["In its lowest form at the interface the guest has slipped into or just under the first layer of the Ti, and deeper places there may be lower still.", "In r²SCAN, at the interface, the cell without the guest is magnetic, which may be an artefact."]}, "run_times": ["relaxations with the learned potential PET-MAD, which propose the guest's sites, 4 runs (96 to 153 atoms): 113 to 368 s each on 16 vCPUs (AMD EPYC, Intel Xeon).", "r²SCAN relaxation, 16 runs (96 to 154 atoms): 70 to 1,769 s each on 8 vCPUs (AMD EPYC, Intel Xeon).", "r²SCAN single point, with a search for lower electronic states, in the DFT code, 2 runs (96 to 97 atoms): 477 to 479 s each on 8 vCPUs (AMD EPYC).", "PBEsol stresses of the perfect crystal, for its lattice, in the DFT code (3 atoms): 6 s on 16 vCPUs (AMD EPYC).", "PBEsol single point, with a search for lower electronic states, in the DFT code, 2 runs (96 to 97 atoms): 230 to 275 s each on 8 vCPUs (AMD EPYC).", "RPBE stresses of the perfect crystal, for its lattice, in the DFT code (3 atoms): 6 s on 16 vCPUs (AMD EPYC).", "RPBE single point, with a search for lower electronic states, in the DFT code, 2 runs (96 to 97 atoms): 225 to 246 s each on 8 vCPUs (AMD EPYC).", "r²SCAN single point, with a search for lower electronic states, in the DFT code (153 atoms): 7,226 s on 16 vCPUs (AMD EPYC).", "r²SCAN single point, with a search for lower electronic states, in the DFT code, 9 runs (154 atoms): 60 to 141 s each on one H100.", "r²SCAN single point, with a search for lower electronic states, in the DFT code (154 atoms): 1,909 s on 32 vCPUs (Intel Xeon).", "PBEsol single point, with a search for lower electronic states, in the DFT code, 5 runs (153 to 154 atoms): 35 to 45 s each on one H100.", "PBEsol single point, with a search for lower electronic states, in the DFT code (153 atoms): 497 s on 32 vCPUs (Intel Xeon).", "RPBE single point, with a search for lower electronic states, in the DFT code, 5 runs (153 to 154 atoms): 40 to 55 s each on one H100.", "RPBE single point, with a search for lower electronic states, in the DFT code (153 atoms): 639 s on 32 vCPUs (Intel Xeon).", "r²SCAN relaxation (153 atoms): 25 s on one H200.", "r²SCAN relaxation, 7 runs (154 atoms): 865 to 3,248 s each on 16 vCPUs (AMD EPYC, Intel Xeon).", "r²SCAN relaxation, 3 runs (153 to 154 atoms): 32 to 36 s each on one H100.", "r²SCAN single point, with a search for lower electronic states, in the DFT code (153 atoms): 63 s on one H200."]}